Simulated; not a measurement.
{"formula": "Ni2ZrSn", "space_group": "Fm-3m", "property": "sound speeds, the Debye temperature, and rough estimates of the thermal conductivity", "method": {"name": "Christoffel's equation for sound, starting from the crystal as relaxed in LDA", "program": "dft", "run_in": "LDA", "by_quantity": ["Debye temperature, longitudinal speed of sound, transverse speed of sound: LDA, from the elastic constants"], "in_general": "The elastic constants, from strained cells in the ground state's own method, give the speeds and the Debye temperature. Cahill's model gives the conductivity of a glass, and Slack's formula a rough one for the crystal, with no scattering calculated and the anharmonicity guessed from Poisson's ratio. In our test on 51 measured crystals, with r²SCAN's elastic constants, Slack's was typically off by a factor of 2.6, either way. The ground state's own program gives the stresses. Our own scripts fit the elastic constants to them, and apply the published formulas."}, "structure": {"cell": {"a": 6.17}, "sites": [["Ni", "8c", 0.25, 0.25, 0.25], ["Zr", "4a", 0, 0, 0], ["Sn", "4b", 0.5, 0.5, 0.5]], "relaxed_in": "LDA", "starting_structure": "a measured one from the Crystallography Open Database"}, "values": {"longitudinal_sound_speed_of_a_polycrystal_in_km/s": 5.21, "shear_sound_speed_of_a_polycrystal_in_km/s": 2.43, "Debye_mean_of_the_sound_speeds_in_km/s": 2.7, "highest_sound_speed_in_any_direction_in_km/s": 5.55, "lowest_sound_speed_in_any_direction_in_km/s": 1.83, "acoustic_impedance_of_a_polycrystal_in_MRayl": 48.3, "Debye_temperature_from_the_elastic_constants_in_K": 328, "least_lattice_thermal_conductivity_at_300_K_by_Cahill's_model_in_W/(m_K)": 0.84, "lattice_thermal_conductivity_at_300_K_by_Slack's_formula_in_W/(m_K)": null}, "notes_on_the_results": {"notes": ["Sound, from the elastic constants by the DFT code's LDA: in a polycrystal 5.21 km/s lengthwise and 2.43 in shear, from a bulk modulus of 179 GPa, a shear modulus of 54.6 GPa and a density of 9.26 g/cm³. Its acoustic impedance is 48.3 MRayl.", "The three waves' speeds in km/s are 4.88, 2.94 and 2.94 along a. Over all directions they range from 1.83 to 5.55.", "Debye temperature: 328 K, from a mean speed of 2.70 km/s, which is over the single crystal's directions and weights the slowest waves most.", "Cahill's model gives 0.84 W/(m K) at 300 K for the conductivity that its lattice would have as a glass, which is roughly the least that it could have.", "In LDA it is a metal, whose electrons carry and scatter heat, so Slack's estimate is left out."]}, "run_times": {"this_calculation": ["LDA relaxation in a fixed cell for the elastic constants, 2 runs (4 atoms, 17×17×17 k-mesh, 3 steps): 12 to 31 s each on 16 vCPUs."]}}